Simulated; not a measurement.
{"formula": "TiSnS4", "space_group": "P2/m", "property": "band gap", "method": {"name": "HSE06, without phonons or spin–orbit coupling, but for the values that name the coupling", "program": "dft", "known_error": "In our tests on 27 semiconductors to which it gave under 1 eV, HSE06 missed the measured gap by 0.2 eV on average."}, "notes": ["The change that spin–orbit coupling makes to the gap is from HSE06 made self-consistent with it.", "Coordinates of k are in the reciprocal axes of the conventional cell."], "caution": "The crystal's structure or ground state is in some doubt; see the notes after the results.", "values": {"band_gap_eV": 0.44, "gap_type": "indirect", "valence_top_at": "Γ", "conduction_bottom_at": "zone-boundary point k = (0.5, 0.5, 0)", "least_direct_gap_eV": 1.27, "least_direct_gap_at": "Γ", "band_gap_with_spin_orbit_eV": 0.43, "least_direct_gap_with_spin_orbit_eV": 1.26}, "structure": {"cell": {"a": 6.24, "b": 3.535, "c": 5.831, "beta": 88.96}, "sites": [["Ti", "1a", 0, 0, 0], ["Sn", "1e", 0.5, 0.5, 0], ["S", "2m", 0.3207, 0, 0.2468], ["S", "2n", 0.1543, 0.5, 0.7594]], "relaxed_in": "r²SCAN+rVV10", "starting_structure": "a calculated one from the Open Quantum Materials Database"}, "ground_state": {"method": "r²SCAN+rVV10", "program": "dft", "energy_above_hull_meV_per_atom": 73, "band_gap_eV": 0.0, "band_gap_with_spin_orbit_eV": 0.0, "magnetic_order": "none"}, "notes_on_the_results": {"notes": ["The remaining notes are on the crystal's structure and ground state.", "The crystal's relaxation moved far from the starting structure.", "The ground state's bands, in r²SCAN+rVV10, touch or overlap only slightly, and that functional can close a real gap."]}, "run_times": {"this_property": ["HSE06 single point, 3 runs (6 atoms): from 10 s to 12 s (both of those: 128 k-points) on 16 vCPUs (AMD EPYC), summing to 32 s.", "HSE06 single point with band energies (6 atoms, 108 k-points, bands at 5 k-points): 13 s on 16 vCPUs (AMD EPYC).", "HSE06+SOC single point with band energies (6 atoms, 108 k-points, bands at 1 k-point): 54 s on 16 vCPUs (AMD EPYC).", "Together these used 26 vCPU-minutes."]}}